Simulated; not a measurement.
{"title": "Bi in place of Si, by its depth in Si(001)-2×1, with its top layer of As", "sort": "surface segregation", "process": "epitaxy on Si from the vapour, or its doping, pretreatment or contamination", "equation": "Bi (deep) + Si (shallow) → Bi (shallow) + Si (deep)", "surface": "Si(001)-2×1, with its top layer of As: rows of dimers, eight to a cell. It is clean.", "series": [{"series": "surface segregation, as the dopant changes (crystal: Si; face: (001)-2×1; cover: none; top layers: with its top layer of As; where the dopant replaces only Si, whose outermost layer is the buried second one)", "what_changes": "the dopant", "here": "Bi"}, {"series": "surface segregation, as the top layers change (dopant: Bi; crystal: Si; face: (001)-2×1; cover: none)", "what_changes": "the top layers", "here": "with its top layer of As, where the dopant replaces only Si, whose outermost layer is the buried second one"}], "method": {"slab": "The slab has 14 atomic layers, and was built at the bulk's r²SCAN+rVV10 lattice constants. Its lowest two layers are held, as is the underside's ending of H. The top's reconstruction and cover were chosen, and weren't tested against others. The dopant was relaxed from the lattice's sites. No other form, such as an interstitial, was searched for. For this record DFT relaxed all but the 64 held atoms of the slab's 256 (BiSi₂₀₇As₁₆H₃₂), in a periodic cell of 15.37 by 15.37 Å at 90° (2.36 nm²) that is 32.5 Å high.", "dft": "Plane-wave PAW DFT in our DFT code, with a cutoff of 510 eV (around which the plane waves fade out), the single k-point (0.25, 0.25), Gaussian smearing of 0.02 eV and a dipole correction. Structures were converged on r²SCAN+rVV10's own forces, to 0.03 eV/Å unless a doubt says otherwise, by our optimiser, in which a learned potential only chooses the next point. Each energy is then a single point with a search for lower electronic states, magnetic ones included. The values in HSE06-D3(BJ), rev-vdW-DF2 and RPBE are such single points on r²SCAN+rVV10's structures, and not those methods' own minima or saddles. RPBE has no dispersion term, so can put a state that dispersion binds, as it does a large adsorbed molecule, far too high.", "search": "Each slab was relaxed by DFT from the built lattice, with no search for rebuilt forms, so a lower form may exist.", "warnings": "The optimiser's points go through the program's interface for dynamics, which can warn of a trajectory's energy whenever the search jumps to an unrelated structure. A real change of electronic state at a given structure shows against its single point, and is then listed as a doubt."}, "known_errors": ["This sort of step missed our check against measurements. Against 6 measured segregation enthalpies on Si(001) and Ge(001), r²SCAN+rVV10 was off by 0.29 eV on average (53% of their mean size), and too low in 4. On the same structures the error was 0.30 eV (53%) in HSE06-D3(BJ), 0.26 eV (47%) in rev-vdW-DF2, 0.28 eV (51%) in RPBE. Of 9 differences over 0.3 eV between those cases, r²SCAN+rVV10 had the right sign in 8, and was off by 0.39 eV (72%) on average. The references are all one laboratory's, from growth that may not have reached equilibrium, and no compound was checked.", "On our structures, mostly of non-metals, VASP's single points repeated 133 of r²SCAN+rVV10's barriers to 0.008 eV on average (1% of their mean size), and 159 reaction energies to 0.012 eV (1%). A finer k-mesh moved such values by under 0.01 eV on average (under 1%), and by 0.17 eV at most.", "Segregation energies can depend more on the k-mesh than that average, where the dopant gives a carrier. A dopant can also give its carrier to the surface's own states, and its energy then needn't have levelled off by the deep reference's layer.", "Energies are electronic ones, extrapolated to no smearing, with no zero-point, thermal or entropy terms and no spin–orbit coupling. They hold for this slab and coverage, and the slab's size wasn't varied for this case."], "doubts": ["Some of these results are doubtful; see the notes after them."], "values": [{"quantity": "segregation energy to the second atomic layer", "definition": "The neutral slab's energy with the Bi atom there, less that with it in the ninth atomic layer, so it's negative where the shallower site is favoured. There is one Bi atom to 236 Å² of the face, so neither state is the dilute bulk's.", "eV": {"r²SCAN+rVV10": -0.78, "HSE06-D3(BJ)": -0.71, "rev-vdW-DF2": -0.78, "RPBE": -0.78}, "agreement": "The slab's 3 methods with dispersion agree on the sign, and span 0.07 eV, or 9% of r²SCAN+rVV10's value. RPBE, without dispersion, has the same sign as r²SCAN+rVV10."}, {"quantity": "segregation energy to the third atomic layer (between the dimer rows)", "definition": "As for the value before, at this site.", "eV": {"r²SCAN+rVV10": -0.32, "HSE06-D3(BJ)": -0.29, "rev-vdW-DF2": -0.31, "RPBE": -0.32}, "agreement": "The slab's 3 methods with dispersion agree on the sign, and span 0.03 eV, or 9% of r²SCAN+rVV10's value. RPBE, without dispersion, has the same sign as r²SCAN+rVV10."}, {"quantity": "segregation energy to the third atomic layer (under a dimer row)", "definition": "As for the value before, at this site.", "eV": {"r²SCAN+rVV10": 0.35, "HSE06-D3(BJ)": 0.39, "rev-vdW-DF2": 0.31, "RPBE": 0.33}, "agreement": "The slab's 3 methods with dispersion agree on the sign, and span 0.08 eV, or 23% of r²SCAN+rVV10's value. RPBE, without dispersion, has the same sign as r²SCAN+rVV10."}, {"quantity": "segregation energy to the fourth atomic layer (between the dimer rows)", "definition": "As for the value before, at this site.", "eV": {"r²SCAN+rVV10": -0.26, "HSE06-D3(BJ)": -0.22, "rev-vdW-DF2": -0.24, "RPBE": -0.25}, "agreement": "The slab's 3 methods with dispersion agree on the sign, and span 0.04 eV, or 15% of r²SCAN+rVV10's value. RPBE, without dispersion, has the same sign as r²SCAN+rVV10."}, {"quantity": "segregation energy to the fourth atomic layer (under a dimer row)", "definition": "As for the value before, at this site.", "eV": {"r²SCAN+rVV10": 0.28, "HSE06-D3(BJ)": 0.28, "rev-vdW-DF2": 0.25, "RPBE": 0.27}, "agreement": "The slab's 3 methods with dispersion agree on the sign, and span 0.03 eV, or 11% of r²SCAN+rVV10's value. RPBE, without dispersion, has the same sign as r²SCAN+rVV10."}, {"quantity": "segregation energy to the sixth atomic layer", "definition": "As for the value before, at this site.", "eV": {"r²SCAN+rVV10": -0.01, "HSE06-D3(BJ)": -0.02, "rev-vdW-DF2": -0.01, "RPBE": -0.01}, "agreement": "The slab's 3 methods with dispersion agree on the sign, and span 0.01 eV."}], "notes": ["HSE06-D3(BJ)'s values are less sure, since the program warned of the state “Bi in the third atomic layer (under a dimer row)”, the state “Bi in the fourth atomic layer (under a dimer row)”, the state “Bi in the sixth atomic layer” and the state “Bi in the ninth atomic layer” (gap may close)."], "states": {"about": "All of these are r²SCAN+rVV10's, unless a key names another method. An atom's number is its place in the cell, and a bonded neighbour is any atom within about 1.3 times the sum of the covalent radii, which at a saddle can be a mere contact. Bader's charges are left out where their basins were doubtful, and on a slab with covalent bonds between like atoms, where their signs can mislead. Löwdin's are on another scale, and are too positive by the electrons that their orbitals miss, as their mean shows. Atoms' moments are Hirshfeld's. A slab's gap and edges are those of the whole thin slab at its k-points, surface states and underside included, so they aren't the material's own. Those points omit Γ, so they can overstate even the slab's gap, and serve only to compare states. The dipole is the whole cell's, and is positive where its positive end is on top.", "each": [{"state": "Bi in the second atomic layer", "formula": "BiSi₂₀₇As₁₆H₃₂", "forms_relaxed_by_dft": 4, "bonded_neighbours_Å": {"Bi23": "Si39 2.69, Si38 2.76, As11 2.83, As7 2.83"}, "loewdin_charges_e": {"Bi23": 0.33, "mean of all atoms": 0.04}, "moments_muB": {"cell": 1.0, "As7": 0.2, "As11": 0.19, "Si38": 0.17}, "gap_eV": {"r²SCAN+rVV10": 0.42, "HSE06-D3(BJ)": 0.63}, "band_edges_from_the_vacuum_eV": {"r²SCAN+rVV10": {"highest_filled": -4.97, "lowest_empty": -4.54}, "HSE06-D3(BJ)": {"highest_filled": -5.02, "lowest_empty": -4.39}}, "dipole_e_Å": -0.64, "positions_Å": "As7 8.63 3.44 25.01; As11 8.62 8.08 25.00; Bi23 7.66 5.76 23.71; Si38 5.55 5.77 21.93; Si39 9.59 5.76 21.84"}, {"state": "Bi in the third atomic layer (between the dimer rows)", "formula": "BiSi₂₀₇As₁₆H₃₂", "forms_relaxed_by_dft": 2, "bonded_neighbours_Å": {"Bi38": "Si54 2.69, Si22 2.69, Si58 2.69, Si23 2.69"}, "loewdin_charges_e": {"Bi38": 0.25, "mean of all atoms": 0.04}, "moments_muB": {"cell": 1.0}, "gap_eV": {"r²SCAN+rVV10": 0.13, "HSE06-D3(BJ)": 0.24}, "band_edges_from_the_vacuum_eV": {"r²SCAN+rVV10": {"highest_filled": -4.39, "lowest_empty": -4.27}, "HSE06-D3(BJ)": {"highest_filled": -4.31, "lowest_empty": -4.07}}, "dipole_e_Å": -0.54, "positions_Å": "Si22 3.39 5.77 23.49; Si23 8.14 5.76 23.49; Bi38 5.77 5.77 22.22; Si54 5.77 3.64 20.56; Si58 5.76 7.89 20.56"}, {"state": "Bi in the third atomic layer (under a dimer row)", "formula": "BiSi₂₀₇As₁₆H₃₂", "forms_relaxed_by_dft": 2, "bonded_neighbours_Å": {"Bi39": "Si55 2.60, Si59 2.60, Si24 2.61, Si23 2.61"}, "loewdin_charges_e": {"Bi39": 0.31, "mean of all atoms": 0.04}, "moments_muB": {"cell": 0.83}, "gap_eV": {"r²SCAN+rVV10": 0.04, "HSE06-D3(BJ)": 0.11}, "band_edges_from_the_vacuum_eV": {"HSE06-D3(BJ)": {"highest_filled": -4.08, "lowest_empty": -3.97}}, "dipole_e_Å": -0.38, "positions_Å": "Si23 7.70 5.77 23.49; Si24 11.52 5.76 23.49; Bi39 9.61 5.77 21.72; Si55 9.61 3.61 20.27; Si59 9.61 7.92 20.27"}, {"state": "Bi in the fourth atomic layer (between the dimer rows)", "formula": "BiSi₂₀₇As₁₆H₃₂", "forms_relaxed_by_dft": 2, "bonded_neighbours_Å": {"Bi58": "Si75 2.68, Si74 2.68, Si38 2.69, Si42 2.69"}, "loewdin_charges_e": {"Bi58": 0.25, "mean of all atoms": 0.04}, "moments_muB": {"cell": 1.0}, "gap_eV": {"r²SCAN+rVV10": 0.13, "HSE06-D3(BJ)": 0.23}, "band_edges_from_the_vacuum_eV": {"r²SCAN+rVV10": {"highest_filled": -4.42, "lowest_empty": -4.29}, "HSE06-D3(BJ)": {"highest_filled": -4.33, "lowest_empty": -4.09}}, "dipole_e_Å": -0.57, "positions_Å": "Si38 5.77 5.53 22.35; Si42 5.77 9.85 22.35; Bi58 5.77 7.69 20.75; Si74 3.70 7.69 19.04; Si75 7.83 7.69 19.04"}, {"state": "Bi in the fourth atomic layer (under a dimer row)", "formula": "BiSi₂₀₇As₁₆H₃₂", "forms_relaxed_by_dft": 2, "bonded_neighbours_Å": {"Bi59": "Si39 2.59, Si43 2.59, Si76 2.61, Si75 2.61"}, "loewdin_charges_e": {"Bi59": 0.28, "mean of all atoms": 0.04}, "moments_muB": {"cell": 0.71}, "gap_eV": {"r²SCAN+rVV10": 0.03, "HSE06-D3(BJ)": 0.11}, "band_edges_from_the_vacuum_eV": {"HSE06-D3(BJ)": {"highest_filled": -4.09, "lowest_empty": -3.98}}, "dipole_e_Å": -0.39, "positions_Å": "Si39 9.61 5.56 21.89; Si43 9.61 9.82 21.89; Bi59 9.61 7.69 20.42; Si75 7.37 7.69 19.07; Si76 11.85 7.69 19.07"}, {"state": "Bi in the sixth atomic layer", "formula": "BiSi₂₀₇As₁₆H₃₂", "forms_relaxed_by_dft": 2, "bonded_neighbours_Å": {"Bi87": "Si102 2.62, Si75 2.64, Si71 2.64, Si103 2.66"}, "loewdin_charges_e": {"Bi87": 0.27, "mean of all atoms": 0.04}, "moments_muB": {"cell": 1.0}, "gap_eV": {"r²SCAN+rVV10": 0.09, "HSE06-D3(BJ)": 0.17}, "band_edges_from_the_vacuum_eV": {"HSE06-D3(BJ)": {"highest_filled": -4.31, "lowest_empty": -4.14}}, "dipole_e_Å": -0.61, "positions_Å": "Si71 7.62 3.62 19.39; Si75 7.62 7.91 19.39; Bi87 7.64 5.77 17.86; Si102 5.54 5.77 16.29; Si103 9.84 5.76 16.37"}, {"state": "Bi in the ninth atomic layer", "formula": "BiSi₂₀₇As₁₆H₃₂", "forms_relaxed_by_dft": 2, "bonded_neighbours_Å": {"Bi139": "Si122 2.63, Si151 2.63, Si155 2.63, Si123 2.65"}, "loewdin_charges_e": {"Bi139": 0.27, "mean of all atoms": 0.04}, "moments_muB": {"cell": 0.99}, "gap_eV": {"r²SCAN+rVV10": 0.08, "HSE06-D3(BJ)": 0.16}, "band_edges_from_the_vacuum_eV": {"HSE06-D3(BJ)": {"highest_filled": -4.35, "lowest_empty": -4.19}}, "dipole_e_Å": -0.72, "positions_Å": "Si122 5.54 7.69 15.28; Si123 9.85 7.68 15.36; Bi139 7.71 7.69 13.80; Si151 7.70 5.55 12.26; Si155 7.69 9.83 12.26"}]}, "notes_on_the_results": {"doubts": ["As DFT relaxed the state “Bi in the third atomic layer (under a dimer row)”, As8–Bi39 and As11–Bi39 parted."]}, "run_times": ["a run of our DFT code that needed more memory, 13 runs (256 atoms): 530 to 1,979 s each on 16 vCPUs (AMD EPYC, Intel Xeon).", "r²SCAN+rVV10 relaxation in our DFT code, with the learned potential PET-MAD choosing the steps, 13 runs (256 atoms): 465 to 1,826 s each on 32 vCPUs (AMD EPYC, Intel Xeon).", "r²SCAN+rVV10 single point in our DFT code, with a search for lower electronic states, 16 runs (256 atoms): 378 to 1,613 s each on 16 vCPUs (AMD EPYC, AMD EPYC 9755, Intel Xeon, Intel Xeon Platinum 8488C).", "r²SCAN+rVV10 relaxation in our DFT code, with the learned potential PET-MAD choosing the steps, 3 runs (256 atoms): 1,163 to 1,892 s each on 16 vCPUs (AMD EPYC, Intel Xeon).", "rev-vdW-DF2 single point in our DFT code, with a search for lower electronic states, 7 runs (256 atoms): 348 to 683 s each on 16 vCPUs (AMD EPYC, Intel Xeon).", "RPBE single point in our DFT code, with a search for lower electronic states, 7 runs (256 atoms): 319 to 774 s each on 16 vCPUs (AMD EPYC, AMD EPYC 9755, Intel Xeon, Intel Xeon 6975P-C).", "HSE06-D3(BJ) single point in our DFT code, with a search for lower electronic states, 7 runs (256 atoms): 38 to 44 s each on one H100."]}